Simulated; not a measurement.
{"property": "adsorption energy", "adsorbate": "cod", "adsorbate_name": "1,5-cyclooctadiene", "adsorbate_formula": "C8H12", "surface": "bare Cu(111)", "series": ["Adsorption of cod on the metals, nitrides and oxides that meet in selective deposition, changing the surface"], "definition": "The energy of the slab with one adsorbate, less those of the relaxed clean slab and the free adsorbate, so that a negative one means binding. It has no zero-point, thermal or spin–orbit term.", "method": "Plane-wave PAW DFT, with a dipole correction and Gaussian smearing of 0.2 eV, extrapolated to none. r²SCAN+rVV10 relaxed the slabs at a cutoff of 570 eV with a shifted 2×2 mesh, and their energies are single points with a shifted 4×4 mesh. rev-vdW-DF2 and vdW-DF2 each relaxed the lowest structure and its references again, with no search of its own (so a looser form may be lower in it) and with the slab scaled to its own lattice, at 510 eV (570 for vdW-DF2). The free adsorbate is in a box, at Γ with 0.01 eV of smearing, relaxed from a conformer that the learned potential OrbMol chose. The DFT code's cutoffs are the middle of a smooth edge, and its single points have its search for lower electronic states. The slab's runs have no spin.", "slab": "The slab was cut from the bulk crystal, with 4 atomic layers. The lowest 2 are held at the bulk's places. Its cell has 64 Cu, and one adsorbate on one side, which is 1.14 per nm².", "search": "The learned potential PET-MAD with D3 and another learned potential proposed poses from 240 starts and 52 further moves. DFT took a few steps in 10 trials, and went on to relax 4. The search was for the whole molecule, and didn't look for its reactions, whose products may lie much lower. Starts were put in contact, so a barrier may lie between the gas and a structure here.", "known_errors": "Against 16 measured energies of NH₃ and small organic molecules on Cu, Ag, Au and Pt, r²SCAN+rVV10 failed our check. It missed them by 0.22 eV on average (31% of their mean), always binding too strongly, and changes between like cases by 0.22 eV (42%). The other methods' errors in the energies were 11% in rev-vdW-DF2, 34% in vdW-DF2 and 55% in RPBE (4 cases). Against the RPA on its own structures, on Cu, Ru, Mo and TiN, r²SCAN+rVV10 bound molecules more strongly by 0.42 eV on average (44%, in 38 cases), and atoms and radicals by 0.45 eV (12%, in 17). rev-vdW-DF2 did so by 21% and 13%. In 70 random cases, two searches that were at least as thorough as this one differed by over 0.05 eV in five (by up to 1.2 eV, or about 50%), and in a sixth only one of them found a minimum with the molecule whole. So a lower structure is missed in a few per cent or more. In 25 cases, 1.3 to 2 times the area moved the energy by 0.02 eV on average (1%), and 0.19 at most. On ten metallic faces two more held layers moved CO's and O's energies by 0.06 eV on average (2%), and by 0.13 at most.", "adsorption_energy_eV": {"r²SCAN+rVV10": -0.93, "rev-vdW-DF2": -0.71, "vdW-DF2": -0.56}, "agreement": "The 3 functionals agree on the sign. They span 0.37 eV, or 40% of r²SCAN+rVV10's value.", "log10_of_the_desorption_rate_per_s": {"about": "Only an estimate, which takes the binding energy for the barrier. Its prefactor of 1e16 per second is assumed, and could be off by two or three powers of ten. Each 0.1 eV of error in the energy is about another, and r²SCAN+rVV10 mostly binds too strongly, so the true rate is probably higher, and may lie outside the range. A reaction may come first.", "150 °C": {"r²SCAN+rVV10": 5, "range_over_the_functionals": [5, 9]}, "300 °C": {"r²SCAN+rVV10": 8, "range_over_the_functionals": [8, 11]}}, "in_r²SCAN+rVV10": {"geometry": {"about": "A bond here is a distance within 0.4 Å of the sum of two covalent radii, or 0.3 Å with H.", "binding": "No atom of it is within bonding distance of the surface, and it has no ordinary hydrogen bond.", "pair_that_comes_nearest_to_a_bond_ang": {"adsorbate H to surface Cu": 2.38}, "height_of_its_lowest_C_over_the_outermost_Cu_ang": 2.8, "largest_move_in_the_slab_but_for_H_ang": {"Cu": 0.06}, "shortest_distance_to_its_periodic_images_ang": 4.82}, "parts_of_the_energy_eV": {"straining_the_slab": 0.03, "straining_the_adsorbate": 0.05, "between_its_periodic_images_without_the_slab": -0.01, "joining_the_two_in_those_shapes": -1.0}, "rVV10's_term_within_the_whole_eV": -0.6, "bader_charges_e": {"net_on_the_adsorbate's_atoms": 0.01}, "dipole_of_the_free_adsorbate_debye": 0.25, "work_function_clean_and_covered_eV": [4.93, 3.77], "d_band_centre_of_the_clean_site_from_the_fermi_level_eV": {"Cu": -2.61}, "other_relaxed_structures": [{"binding": "Its H is near enough to the surface's Cu for a long or partial bond.", "closest_bonds": ["adsorbate H (which had bonds to 1 C) to surface Cu, 2.25 Å"], "energy_from_the_same_zero_eV": -0.92}, {"binding": "1 of its C is bonded to 1 Cu of the surface.", "closest_bonds": ["adsorbate C (which had bonds to 2 C and 1 H) to surface Cu, 2.41 Å"], "energy_from_the_same_zero_eV": -0.87}], "structure": {"about": "In Å, from the slab's nearest atom, with z along the outward normal.", "cell_ang": [[10.07, 0.0, 0.0], [-5.035, 8.721, 0.0], [0.0, 0.0, 27.0]], "adsorbate": ["C 1.48 -1.29 2.82", "C 1.67 -2.60 3.06", "C 0.85 -3.53 3.91", "C -0.40 -4.11 3.25", "C -1.48 -3.17 2.82", "C -1.67 -1.87 3.07", "C -0.85 -0.94 3.92", "C 0.40 -0.36 3.25", "H 2.28 -0.80 2.26", "H 2.58 -3.03 2.63", "H 1.49 -4.38 4.18", "H 0.58 -3.05 4.85", "H -0.85 -4.85 3.92", "H -0.10 -4.69 2.36", "H -2.28 -3.66 2.25", "H -2.57 -1.43 2.64", "H -0.57 -1.42 4.85", "H -1.48 -0.09 4.19", "H 0.10 0.23 2.37", "H 0.85 0.39 3.93"], "nearest_atoms_of_the_slab": ["Cu 0.00 0.00 0.00", "Cu 0.02 -4.40 0.00", "Cu -2.52 -4.39 -0.01", "Cu 2.54 -0.01 -0.01", "Cu 1.27 -2.21 0.08", "Cu -1.25 -2.20 0.08", "Cu 2.54 -4.39 0.01", "Cu -2.51 -0.01 0.01", "Cu -3.78 -2.20 0.00", "Cu 3.80 -2.20 0.00", "Cu -1.25 -6.56 0.01", "Cu 1.27 2.16 0.02", "Cu 1.27 -6.56 0.02", "Cu -1.25 2.17 0.02", "Cu -5.03 -4.38 0.02", "Cu 5.04 -0.02 0.01"]}}, "as_the_other_functionals_relaxed_it": {"rev-vdW-DF2": {"lattice_longer_by_percent": 1.3, "distance_from_its_H_to_Cu_ang": 2.51}, "vdW-DF2": {"lattice_longer_by_percent": 5.4, "distance_from_its_H_to_Cu_ang": 2.81}}, "orbital_levels_from_the_vacuum_eV": {"about": "An empty level within 1.2 eV of the vacuum is left out.", "r²SCAN+rVV10": {"free_adsorbate": {"highest_filled": -5.92}}}, "runs_below": "They are those on the slab with its adsorbate, and any that ran out of memory. The references' had like inputs, and are left out with their warnings. The first steps were stopped after six on purpose, which the DFT code can call a failure.", "run_times": ["relaxations with a learned potential, and not DFT (84 atoms): 30 s on one shared H100.", "search for poses with the learned potential PET-MAD-S 1.6.0 and D3 (84 atoms): 1,570 s on 16 vCPUs (AMD EPYC).", "r²SCAN+rVV10 first steps from several poses in the DFT code, 3 runs (84 atoms): 510 to 1,077 s each on 8 vCPUs (AMD EPYC).", "r²SCAN+rVV10 relaxation, 4 runs (84 atoms): 324 to 691 s each on 8 vCPUs (AMD EPYC, Intel Xeon).", "r²SCAN+rVV10 single point, 3 runs (84 atoms): 272 to 545 s each on 16 vCPUs (AMD EPYC).", "rev-vdW-DF2 relaxation (84 atoms): 339 s on 8 vCPUs (AMD EPYC).", "rev-vdW-DF2 single point (84 atoms): 139 s on 16 vCPUs (AMD EPYC).", "vdW-DF2 relaxation (84 atoms): 426 s on 8 vCPUs (AMD EPYC).", "vdW-DF2 single point (84 atoms): 142 s on 16 vCPUs (AMD EPYC)."]}